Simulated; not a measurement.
{"property": "adsorption energy", "adsorbate": "phenol", "adsorbate_name": "phenol", "adsorbate_formula": "C6H6O", "surface": "Ir(111), with a quarter layer of O in fcc hollows (2×2)", "series": ["Adsorption of water and the alcohols, ROH, on Ir(111), with a quarter layer of O in fcc hollows (2×2), changing the group R", "Adsorption of substituted benzenes on Ir(111), with a quarter layer of O in fcc hollows (2×2), changing the substituent"], "definition": "The energy of the slab with one adsorbate, less those of the relaxed clean slab and the free adsorbate, so that a negative one means binding. It has no zero-point, thermal or spin–orbit term.", "method": "Plane-wave PAW DFT, with a dipole correction and Gaussian smearing of 0.2 eV, extrapolated to none. r²SCAN+rVV10 relaxed the slabs at a cutoff of 570 eV with a shifted 2×2 mesh, and their energies are single points with a shifted 3×3 mesh. rev-vdW-DF2 and vdW-DF2 each relaxed the lowest structure and its references again, with no search of its own (so a looser form may be lower in it) and with the slab scaled to its own lattice, at 510 eV (570 for vdW-DF2). The free adsorbate is in a box, at Γ with 0.01 eV of smearing, relaxed from a conformer that the learned potential OrbMol chose. The DFT code's cutoffs are the middle of a smooth edge, and its single points have its search for lower electronic states. The slab's runs have no spin.", "slab": "The slab was cut from the bulk crystal, with 4 atomic layers. The lowest 2 are held at the bulk's places. Its cell has 64 Ir and 4 O, and one adsorbate on one side, which is 0.98 per nm².", "search": "The learned potential PET-MAD with D3 and another learned potential proposed poses from 240 starts and 64 further moves. DFT took a few steps in 10 trials, and went on to relax 3. The search was for the whole molecule, and didn't look for its reactions, whose products may lie much lower. Starts were put in contact, so a barrier may lie between the gas and a structure here.", "known_errors": "This sort of face wasn't checked against measurements. On others r²SCAN+rVV10 mostly bound small adsorbates too strongly, with mean errors of 23% for atoms, radicals and CO on bare metals, 31% for other molecules there and 41% on bare conducting compounds. Against the RPA on its own structures, on Cu, Ru, Mo and TiN, r²SCAN+rVV10 bound molecules more strongly by 0.42 eV on average (44%, in 38 cases), and atoms and radicals by 0.45 eV (12%, in 17). rev-vdW-DF2 did so by 21% and 13%. In 70 random cases, two searches that were at least as thorough as this one differed by over 0.05 eV in five (by up to 1.2 eV, or about 50%), and in a sixth only one of them found a minimum with the molecule whole. So a lower structure is missed in a few per cent or more. In 25 cases, 1.3 to 2 times the area moved the energy by 0.02 eV on average (1%), and 0.19 at most. On ten metallic faces two more held layers moved CO's and O's energies by 0.06 eV on average (2%), and by 0.13 at most. ", "adsorption_energy_eV": {"r²SCAN+rVV10": -2.03, "rev-vdW-DF2": -1.71, "vdW-DF2": 0.24}, "agreement": "The functionals disagree on the sign, which is negative only in r²SCAN+rVV10 and rev-vdW-DF2. They span 2.27 eV, or 112% of r²SCAN+rVV10's value.", "in_r²SCAN+rVV10": {"geometry": {"about": "A bond here is a distance within 0.4 Å of the sum of two covalent radii, or 0.3 Å with H.", "binding": "1 of its C is bonded to 1 O of the surface; 5 of its C are each bonded to 1 Ir of the surface. Within the slab 2 Ir–O bonds opened.", "bonds_to_the_surface": {"adsorbate C (which had bonds to 2 C and 1 O) to surface O (which had bonds to 3 Ir)": {"ang": [1.38], "bond_index_ICOBI": [1.0]}, "adsorbate C (which had bonds to 2 C and 1 H) to surface Ir": {"ang": [2.14], "bond_index_ICOBI": [0.51]}, "adsorbate C (which had bonds to 2 C and 1 H) to surface Ir (which had 1 O among its neighbours)": {"ang": [2.15, 2.16, 2.32, 2.33], "bond_index_ICOBI": [0.46, 0.46, 0.3, 0.3]}}, "height_of_its_lowest_C_over_the_outermost_O_ang": 0.63, "its_most_changed_bonds_free_and_adsorbed_ang": {"C–C": [[1.392, 1.523], [1.392, 1.522], [1.389, 1.464], [1.391, 1.464]], "C–O": [[1.364, 1.418]]}, "largest_move_in_the_slab_but_for_H_ang": {"O": 1.8}, "shortest_distance_to_its_periodic_images_ang": 6.52}, "parts_of_the_energy_eV": {"straining_the_slab": 2.44, "straining_the_adsorbate": 4.04, "joining_the_two_in_those_shapes": -8.51}, "rVV10's_term_within_the_whole_eV": -0.82, "bader_charges_e": {"net_on_the_adsorbate's_atoms": 0.58, "at_its_closest_bonds_before_and_after": {"adsorbate C (which had bonds to 2 C and 1 O)": [0.53, 1.14], "surface O (which had bonds to 3 Ir)": [-0.83, -1.04], "surface Ir": [-0.06, 0.07], "adsorbate C (which had bonds to 2 C and 1 H)": [-0.01, -0.07]}}, "dipole_of_the_free_adsorbate_debye": 1.26, "work_function_clean_and_covered_eV": [5.76, 5.04], "d_band_centre_of_the_clean_site_from_the_fermi_level_eV": {"Ir": -2.27}, "other_relaxed_structures": [{"binding": "Its C is near enough to the surface's Ir for a long or partial bond. It donates 1 hydrogen bond.", "closest_bonds": ["adsorbate C (which had bonds to 2 C and 1 H) to surface Ir, 2.59 Å"], "energy_from_the_same_zero_eV": -1.12}], "structure": {"about": "In Å, from the slab's nearest atom, with z along the outward normal.", "cell_ang": [[10.844, 0.0, 0.0], [-5.422, 9.391, 0.0], [0.0, 0.0, 29.0]], "adsorbate": ["O 0.93 -0.55 1.98", "C 1.09 -0.63 0.57", "C 2.39 0.08 0.21", "C 3.61 -0.65 0.16", "C 3.67 -2.11 0.09", "C 2.38 -2.79 0.16", "C 1.14 -2.11 0.21", "H 0.18 0.04 2.12", "H 2.43 1.10 0.59", "H 4.53 -0.13 0.41", "H 4.48 -2.58 0.64", "H 2.39 -3.85 0.41", "H 0.28 -2.65 0.59"], "nearest_atoms_of_the_slab": ["O 0.00 0.00 0.00", "Ir 4.10 -2.36 -1.99", "Ir 1.38 -2.41 -1.91", "Ir 2.78 0.02 -1.91", "Ir 2.73 -4.76 -2.03", "Ir 5.49 0.02 -2.03", "O 4.15 -5.50 -0.72", "O 6.84 -0.83 -0.72", "Ir 0.04 -0.02 -2.00", "Ir 1.41 2.33 -2.06", "Ir -1.31 -2.38 -2.06", "Ir 0.07 -4.73 -2.01", "Ir 4.14 2.32 -2.01", "O -1.32 -5.49 -0.72", "Ir 6.83 -2.43 -1.98", "Ir 5.52 -4.70 -1.98"]}}, "as_the_other_functionals_relaxed_it": {"rev-vdW-DF2": {"lattice_longer_by_percent": 0.6, "bond_from_its_C_to_O_ang": 1.39}, "vdW-DF2": {"lattice_longer_by_percent": 4.0, "bond_from_its_C_to_O_ang": 1.4}}, "orbital_levels_from_the_vacuum_eV": {"about": "An empty level within 1.2 eV of the vacuum is left out.", "r²SCAN+rVV10": {"free_adsorbate": {"highest_filled": -5.7}}}, "runs_below": "They are those on the slab with its adsorbate, and any that ran out of memory. The references' had like inputs, and are left out with their warnings. The first steps were stopped after six on purpose, which the DFT code can call a failure.", "run_times": ["relaxations with a learned potential, and not DFT (81 atoms): 27 s on one shared H100.", "search for poses with the learned potential PET-MAD-S 1.6.0 and D3 (81 atoms): 1,088 s on 16 vCPUs (AMD EPYC).", "r²SCAN+rVV10 first steps from several poses in the DFT code, 3 runs (81 atoms): 463 to 1,833 s each on 8 vCPUs (AMD EPYC, Intel Xeon).", "r²SCAN+rVV10 relaxation, 2 runs (81 atoms): 294 to 483 s each on 8 vCPUs (AMD EPYC).", "r²SCAN+rVV10 single point, 2 runs (81 atoms): 1,371 to 1,423 s each on 8 vCPUs (Intel Xeon).", "rev-vdW-DF2 relaxation (81 atoms): 131 s on 8 vCPUs (AMD EPYC).", "rev-vdW-DF2 single point (81 atoms): 455 s on 8 vCPUs (Intel Xeon).", "vdW-DF2 relaxation (81 atoms): 764 s on 8 vCPUs (AMD EPYC).", "vdW-DF2 single point (81 atoms): 65 s on 16 vCPUs (AMD EPYC)."]}